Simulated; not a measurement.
{"formula": "RaPdF4", "space_group": "Cmc2_1", "property": "electric field gradients and quadrupole couplings", "method": {"name": "r²SCAN", "program": "dft", "known_error": "In our tests on 74 crystals, none a known magnet or with a U, 83 quadrupole couplings lay typically 10% from the measured ones, but small ones can be far off, and in four salts with nearly degenerate d orbitals Fe's Mössbauer splittings were mostly 1.6 to 3 times too large."}, "notes": ["The gradients are for atoms at rest. Vzz is the tensor's principal value of largest size. A site's number counts its element's sites in the structure's order.", "We haven't compared a gradient at Ra with measurement, so the known error doesn't cover it.", "The gradients are those of the magnetic state, whose order, uneven filling of the orbitals or slight distortion can give a site a gradient or an asymmetry that the structure's symmetry forbids. Where it makes a site's atoms differ, the largest is given.", "The values leave out spin–orbit coupling.", "The remaining notes are on the crystal's structure and ground state.", "Nearly all the compounds of Ra from which the hull is built are copies of like elements' compounds, so a missing competing phase is likelier than usual.", "With spin–orbit coupling a gap in r²SCAN is usually too narrow, so it needn't be nearer the real one than the gap without.", "r²SCAN can choose the wrong magnetic order, or give one to a crystal that really has none."], "caution": "The crystal's structure or ground state is in some doubt; see the notes after the results.", "structure": {"cell": {"a": 4.396, "b": 15.137, "c": 6.11}, "sites": [["Ra", "4a", 0, 0.1488, 0], ["Pd", "4a", 0, 0.4088, 0.0435], ["F", "4a", 0, 0.0862, 0.5461], ["F", "4a", 0, 0.2953, 0.2546], ["F", "4a", 0, 0.3282, 0.7562], ["F", "4a", 0, 0.4705, 0.3626]], "relaxed_in": "r²SCAN", "starting_structure": "a guess, made by putting other elements into another crystal's structure, with its cell estimated from like compounds, by learned potentials and a fit to DFT's volumes"}, "values": {"sites": {"Ra": {"Vzz_1e21_V_per_m2": 30.6, "asymmetry": 0.39}, "Pd": {"Vzz_1e21_V_per_m2": null}, "F1": {"Vzz_1e21_V_per_m2": 13.7, "asymmetry": 0.08, "Vzz_axis": "along a (towards a neighbouring Pd)"}, "F2": {"Vzz_1e21_V_per_m2": 7.14, "asymmetry": 0.08, "Vzz_axis": "towards a neighbouring Pd"}, "F3": {"Vzz_1e21_V_per_m2": 7.73, "asymmetry": 0.13, "Vzz_axis": "towards a neighbouring Pd"}, "F4": {"Vzz_1e21_V_per_m2": 11.5, "asymmetry": 0.18, "Vzz_axis": "at 18° to its shortest bond (to Pd)"}}}, "ground_state": {"method": "r²SCAN", "program": "dft", "energy_above_hull_meV_per_atom": 0, "magnetic_order": "antiferromagnetic"}, "notes_on_the_results": {"notes": ["In 10²¹ V/m², Vzz comes out as +3.85 (asymmetry 0.28) at Pd. That isn't given as a value, since it's what is left of large parts that cancel, on which our codes have disagreed.", "By Löwdin's projections, F1's p orbital along the axis of Vzz holds 1.76 electrons, and the two across it 1.94 each on average; F3's p orbital along the axis of Vzz holds 1.81 electrons, and the two across it 1.91 each on average; F4's p orbital along the axis of Vzz holds 1.78 electrons, and the two across it 1.93 each on average. These counts move charge from anions to cations, so they compare only between sites with like neighbours, and to about 0.03 electron. In our tests an imbalance of under 0.2 electron followed the gradient poorly.", "The remaining notes are on the crystal's structure and ground state.", "The crystal's relaxation moved far from the starting structure.", "The ground state's band edges weren't searched for again with spin–orbit coupling, so its gap with that may be too wide.", "Without a U, the gap in r²SCAN of a compound with moments on an open d shell can be several times too narrow."]}, "run_times": {"this_property": ["r²SCAN single point with electric field gradients (24 atoms, 100 k-points, spin-polarised): 58 s on 16 vCPUs (AMD EPYC).", "r²SCAN single point (24 atoms, 100 k-points, spin-polarised): 99 s on 16 vCPUs (Intel Xeon).", "Together these used 42 vCPU-minutes."]}}